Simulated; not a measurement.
{"formula": "Sc6Ge2As3Te", "space_group": "C2/m", "property": "Bader charges", "method": {"name": "r²SCAN, with Bader's analysis of the density", "program": "our DFT code", "known_error": "In our tests on over 100 crystals, our DFT code's and VASP's mean charges of an element differed by 0.01 e in the median, and by about 0.3 e at most, in perchlorates, where our DFT code's match a calculation with all the electrons."}, "notes": ["A Bader charge is not an oxidation state: in a salt it's usually smaller, and in an alloy it also counts how the atoms share the space.", "Our own script averages the atoms' charges, and gives any maximum of the density on a bond between two like atoms of a non-metal or metalloid to those atoms.", "Electrons between the atoms, as in an electride, count as an atom's unless the density has a maximum there.", "The values leave out spin–orbit coupling."], "structure": {"cell": {"a": 17.203, "b": 3.869, "c": 7.986, "beta": 103.88}, "sites": [["Sc", "4i", 0.1675, 0, 0.0881], ["Sc", "4i", 0.1744, 0, 0.5868], ["Sc", "4i", 0.4977, 0, 0.2289], ["Ge", "4i", 0.3328, 0, 0.1654], ["As", "2a", 0, 0, 0], ["As", "4i", 0.3366, 0, 0.666], ["Te", "2c", 0, 0, 0.5]], "relaxed_in": "r²SCAN", "starting_structure": "a calculated one from the Alexandria database"}, "values": {"mean_charges_e": {"Sc": 1.62, "Ge": -1.68, "As": -1.7, "Te": -1.27}, "mean_basin_volumes_Å3": {"Sc": 11.5, "Ge": 31.5, "As": 30.5, "Te": 34.5}}, "ground_state": {"method": "r²SCAN", "program": "our DFT code", "energy_above_hull_meV_per_atom": 78, "magnetic_order": "none"}, "run_times": {"this_property": ["Our DFT code, r²SCAN single point with Bader charges (12 atoms, 405 k-points): 16 s on 16 vCPUs (AMD EPYC)."]}}